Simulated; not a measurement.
{"formula": "CoGa", "space_group": "Pm-3m", "property": "phonon spectrum", "method": {"name": "harmonic phonons by finite displacements in r²SCAN", "program": "The DFT code for the forces and phonopy 4.13 for the interpolation, with our own scripts for the force constants and sums", "known_error": "In our tests on crystals that r²SCAN makes magnetic metals, the highest optical frequency at Γ, without any longitudinal shift, was typically 4% from the measured one and at worst 19% (12 crystals), but it gave a stable ferromagnet (hcp Co) a large imaginary mode in two programs."}, "notes": ["The force constants are from frozen waves at 7 distinct wavevectors, on a superlattice that is at least 8 Å across.", "Its magnetic state has less symmetry than its space group, as has any distortion that comes with it, which can split modes, and where it makes two kinds of one named point, the softer is listed.", "The electrons are smeared by 0.15 eV, which weakens any anomaly that comes from the Fermi surface.", "On a superlattice under 10 Å across the displacements may be off by 5% or more, since it has few of the long waves on which they rest.", "The sums over the modes are given whether or not the crystal survives to each temperature, and leave out anharmonicity, thermal expansion, the electrons' part and the spins' part.", "The k-points can move a metal's low modes far: in our tests a denser mesh raised one by half in one metal, and made a large imaginary one real in another.", "The spectrum is that of this magnetic state, and weak moments that the real metal lacks could hide an instability.", "An instability that the Fermi surface causes between the calculated wavevectors could be missed, as could a weak one to a uniform strain.", "The Debye temperature is that of a Debye spectrum with the same mean frequency, and can lie far from the usual one, which rests on the sound waves.", "The dispersion's lines are in the reciprocal axes of the conventional cell, and run from Γ up to the wave that doubles the primitive cell. A point with * is interpolated, which is least sure for the lowest branches, and can make a real mode imaginary. On a superlattice under 10 Å across, a low mode with * can be off by half or more, as one was in our test of HfVGe. The moments make some equivalent directions unlike. Each line is only one of those, and its indices don't say which.", "The remaining notes are on the crystal's structure and ground state.", "r²SCAN can give a metal moments that are too large, or that the real one lacks, and can choose the wrong order."], "caution": "The crystal's structure or ground state is in some doubt; see the notes after the results.", "structure": {"cell": {"a": 2.856}, "sites": [["Co", "1a", 0, 0, 0], ["Ga", "1b", 0.5, 0.5, 0.5]], "relaxed_in": "r²SCAN", "starting_structure": "a measured one from the Crystallography Open Database"}, "values": {"has_imaginary_modes": false, "highest_frequency_cm-1": 288, "optical_frequencies_at_gamma_cm-1": [239, 244, 244], "frequencies_at_zone_boundary_cm-1": {"M": [122, 122, 165, 194, 288, 288], "X": [169, 170, 174, 174, 238, 245], "R": [212, 212, 216, 216, 217, 227]}, "dispersion_cm-1": {"(ζ, 0, 0)": {"ζ = 0": [0, 0, 0, 239, 244, 244], "ζ = 1/8*": [47, 49, 81, 234, 239, 248], "ζ = 1/4*": [92, 95, 152, 221, 226, 255], "ζ = 3/8*": [133, 137, 199, 204, 207, 256], "ζ = 1/2": [169, 170, 174, 174, 238, 245]}, "(ζ, ζ, 0)": {"ζ = 0": [0, 0, 0, 239, 244, 244], "ζ = 1/8*": [50, 66, 120, 230, 235, 251], "ζ = 1/4*": [90, 123, 203, 210, 216, 267], "ζ = 3/8*": [115, 154, 160, 192, 270, 282], "ζ = 1/2": [122, 122, 165, 194, 288, 288]}, "(ζ, ζ, ζ)": {"ζ = 0": [0, 0, 0, 239, 244, 244], "ζ = 1/8*": [62, 76, 140, 226, 241, 245], "ζ = 1/4": [126, 135, 186, 234, 243, 243], "ζ = 3/8*": [172, 180, 181, 231, 240, 255], "ζ = 1/2": [212, 212, 216, 216, 217, 227]}}, "density_of_states": {"bin_width_cm-1": 20, "percent_of_modes": [0, 0, 1, 1, 2, 4, 8, 11, 14, 12, 12, 8, 14, 12, 1]}, "mean_frequency_cm-1": 194, "mean_frequency_by_element_cm-1": {"Co": 197, "Ga": 191}, "debye_temperature_of_the_mean_frequency_K": 373, "widest_gap_cm-1": 0, "zero_point_energy_meV_per_atom": 36.1, "vibrational_free_energy_meV_per_atom": {"50 K": 36, "100 K": 34, "200 K": 19, "298 K": -6, "600 K": -124, "1000 K": -341}, "vibrational_entropy_J_per_K_mol_atoms": {"50 K": 1.5, "100 K": 7.5, "200 K": 19.8, "298 K": 28.7, "600 K": 45.4, "1000 K": 58.0}, "isochoric_heat_capacity_J_per_K_mol_atoms": {"50 K": 4.2, "100 K": 13.7, "200 K": 21.1, "298 K": 23.1, "600 K": 24.5, "1000 K": 24.8}, "isochoric_specific_heat_at_298_K_J_per_g_K": 0.359, "mean_on_site_force_constant_N_per_m": {"Co": 145, "Ga": 162}, "rms_displacement_along_one_axis_at_298_K_Å": {"Co": 0.071, "Ga": 0.067}, "rms_displacement_along_one_axis_at_0_K_Å": {"Co": 0.04, "Ga": 0.038}}, "ground_state": {"method": "r²SCAN", "program": "dft", "energy_above_hull_meV_per_atom": 0, "magnetic_order": "antiferromagnetic"}, "notes_on_the_results": {"notes": ["The zone's boundary is listed only where a wave doubles the cell. The softest mode there has 55% of its kinetic energy on Ga and 45% on Co.", "The spectrum has no gap wider than 6 cm⁻¹.", "The forces are those of its calculated antiferromagnetic order at 0 K.", "The remaining notes are on the crystal's structure and ground state.", "In its magnetic order, a distortion strains the crystal by up to 1.9%, which is averaged out in the structure that is given."]}, "run_times": {"this_property": ["r²SCAN single point (4 atoms, 4,608 k-points, spin-polarised): 71 s on 4 vCPUs (AMD EPYC).", "r²SCAN single point, 12 runs (spin-polarised): from 2.7 min (4 atoms, 4,608 k-points) to 8.0 min (16 atoms, 1,152 k-points) on 16 vCPUs, summing to 56 min.", "phonopy, phonon spectrum and thermal properties from given force constants (2 atoms): 1 s on 4 vCPUs (Intel Xeon).", "phonopy, phonon density of states from given force constants (2 atoms): 1 s on 4 vCPUs (Intel Xeon).", "phonopy, phonon dispersion from given force constants (2 atoms): 1 s on 4 vCPUs (Intel Xeon).", "Together these used 15 vCPU-hours."]}}